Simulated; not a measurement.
{"formula": "Hg3Se2Br2", "space_group": "C2/m", "property": "the gap and the moments in a hybrid functional", "method": {"name": "a hybrid functional, starting from the crystal as relaxed in r²SCAN+rVV10", "program": "dft", "settings": {"hybrid": "r2SCANh"}, "run_in": "r²SCANh", "as_run": ["The DFT code calculated the crystal as relaxed in r²SCAN+rVV10, with no atom moved, in r²SCANh, which has 10% exact exchange at every range, with the rest of exchange and correlation from r²SCAN."], "in_general": "Bands and any moments are made self-consistent in the hybrid from the ground state's magnetic order, with atoms held and without spin–orbit coupling. The less a crystal screens, the more exact exchange it needs. In our tests against 125 nonmagnetic solids' measured gaps, HSE06 was mostly nearer where PBE0 gave under 5 eV, which averaged 0.5 too wide. PBE0 was nearer above. Beyond 6.5 eV both fell short. The DFT code gives the levels and the moments, and our own scripts find the band edges among them."}, "notes": ["The DFT code calculated the crystal as relaxed in r²SCAN+rVV10, with no atom moved, in r²SCANh, which has 10% exact exchange at every range, with the rest of exchange and correlation from r²SCAN."], "structure": {"cell": {"a": 17.515, "b": 9.339, "c": 9.889, "beta": 90.53}, "sites": [["Hg", "4e", 0.25, 0.25, 0], ["Hg", "4g", 0, 0.2382, 0], ["Hg", "4i", 0.2262, 0, 0.2842], ["Hg", "4i", 0.4723, 0, 0.7263], ["Hg", "8j", 0.1231, 0.224, 0.7044], ["Se", "8j", 0.0202, 0.232, 0.2535], ["Se", "8j", 0.2334, 0.268, 0.2538], ["Br", "4i", 0.1173, 0, 0.5057], ["Br", "4i", 0.1272, 0, 0.9764], ["Br", "4i", 0.3762, 0, 0.4718], ["Br", "4i", 0.3768, 0, 0.0259]], "relaxed_in": "r²SCAN+rVV10", "starting_structure": "a measured one from the Crystallography Open Database"}, "values": {"band_gap_by_r²SCANh_in_eV": 2.35}, "notes_on_the_results": {"notes": ["Band gap (r²SCANh): 2.35 eV, indirect, from the zone-boundary point k = (1, 0, 0) to Γ. The least direct gap is 2.46 eV, at Γ. r²SCAN+rVV10's own gap is 1.75 eV, and its least direct gap is 1.85 eV. Here k is in the reciprocal axes of the conventional cell."]}, "run_times": {"this_calculation": ["r²SCANh single point with band energies (28 atoms, 15 k-points, bands at 5 k-points): 2.9 min on 32 vCPUs (Intel Xeon)."]}}